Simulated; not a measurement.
{"formula": "Ba4O3", "space_group": "R-3m", "property": "plasma frequency and Fermi velocity", "method": {"name": "r²SCAN+rVV10", "program": "The DFT code and BoltzTraP2 26.3.1", "known_error": "In our tests on 28 metals, its plasma frequencies missed the measured ones by 13% in the median and were mostly too high, most of all in the magnets Fe and FeSn, at 1.7 and 2.6 times the measured."}, "notes": ["BoltzTraP2 interpolated the bands from 140 irreducible k-points. The sums over the Fermi surface are at 300 K, without spin–orbit coupling. The plasma frequency is Drude's, unscreened. All electrons are taken to have one mean free path λ, which isn't calculated. Correlations that make electrons heavier are left out."], "structure": {"cell": {"a": 3.923, "c": 40.604}, "sites": [["Ba", "6c", 0, 0, 0.1139], ["Ba", "6c", 0, 0, 0.3712], ["O", "3a", 0, 0, 0], ["O", "6c", 0, 0, 0.252]], "relaxed_in": "r²SCAN+rVV10", "starting_structure": "a calculated one from the Alexandria database"}, "values": {"plasma_frequency_eV": 2.39, "rms_fermi_velocity_1e5_m_per_s": 3.72, "resistivity_times_mean_free_path_1e-16_ohm_m2": 33.6, "lowest_plasma_frequency_eV": 1.59, "highest_plasma_frequency_eV": 2.7, "resistivity_times_mean_free_path_along_best_axis_1e-16_ohm_m2": 27.1, "resistivity_times_mean_free_path_along_worst_axis_1e-16_ohm_m2": 64.0}, "ground_state": {"method": "r²SCAN+rVV10", "program": "dft", "energy_above_hull_meV_per_atom": 44, "magnetic_order": "none"}, "notes_on_the_results": {"notes": ["The plasma frequency is 2.70 eV in the ab plane and 1.59 along c, with a root mean square of 2.39. On their own k-mesh, these sums have 0.41 states per eV and atom at the Fermi level.", "The resistivity times λ is 27.1 × 10⁻¹⁶ Ω m² in the ab plane and 64.0 along c, with a harmonic mean of 33.6."]}, "run_times": {"this_property": ["r²SCAN+rVV10 single point with band energies (7 atoms, 256 k-points, bands at 49 k-points): 11 s on 4 vCPUs (AMD EPYC).", "r²SCAN+rVV10 single point with band energies, 2 runs (7 atoms, 256 k-points): 10 s (bands at 140 k-points) and 12 s (bands at 320 k-points) on 16 vCPUs (AMD EPYC).", "BoltzTraP2, band interpolation and Boltzmann transport, 2 runs (7 atoms, 3 bands): 2 s (49 irreducible k-points) and 2 s (140 irreducible k-points) on 4 vCPUs (Intel Xeon).", "Together these used 6.9 vCPU-minutes."]}}